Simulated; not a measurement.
{"formula": "MgHgS2", "space_group": "P-4m2", "property": "lattice thermal conductivity", "of": {"temperature_K": 600}, "method": {"name": "the phonons' Boltzmann equation with three-phonon, four-phonon and isotope scattering, and wave-like tunnelling between branches, on forces from r²SCAN", "program": "The DFT code, phono3py 4.13 and FourPhonon 1.3, with our own scripts for the force constants", "known_error": "In our tests near 300 K, some in PBEsol, crystals that were too anharmonic for this method or had imaginary modes came out at 0.3 to 4 times the measured value."}, "notes": ["Mg and Hg are ordered here on sites with like surroundings, over which a real sample may mix them at random. The conductivity is the ordered model's. Scattering by disorder is left out, so the disordered alloy's may be several times lower, above all where it mixes unlike masses.", "Wavevectors q are in the reciprocal axes of the conventional cell.", "The values leave out spin–orbit coupling.", "The remaining notes are on the crystal's structure and ground state.", "The gap in r²SCAN is typically 20 to 30% too narrow, by our tests."], "caution": "Some of these results are doubtful; see the notes after them.", "values": {"conductivity_W_per_m_K": null}, "structure": {"cell": {"a": 4.121, "c": 5.711}, "sites": [["Mg", "1a", 0, 0, 0], ["Hg", "1c", 0.5, 0.5, 0.5], ["S", "2g", 0, 0.5, 0.233]], "relaxed_in": "r²SCAN", "starting_structure": "a calculated one, made by putting other elements into a structure from the Materials Project or the Crystallography Open Database and relaxing it with the learned potential PET-OMat"}, "ground_state": {"method": "r²SCAN", "program": "dft", "energy_above_hull_meV_per_atom": 37, "magnetic_order": "none"}, "notes_on_the_results": {"notes": ["The conductivity isn't settled, since in displacements as large as thermal motion's at 600 K the cubic forces are 34.6% of the harmonic ones, and we trust force constants of the lattice at rest only up to 30%. The fitted force constants give no imaginary phonon.", "Its phonons' widths are on average 10.3% of their frequencies, where we trust this perturbation theory only up to 8%. Without four-phonon scattering, whose calculated rates are unsure once they are so high, the mean width would be 6.1%. The solution itself came to 1.09 W/(m K), as a mean over directions. That and the figures below may be far off, and count as no values. In our tests, crystals that were too anharmonic mostly came out at 0.4 to 0.9 times their measured conductivities, but CuI at 4 times. The force constants were fitted to the forces in 128 randomly displaced supercells, with Born charges found by perturbation theory with r²SCAN.", "By direction, the solution came to 1.34 W/(m K) in the plane of a and b, and 0.61 along c.", "The heat capacity is 1.67 MJ/(m³ K). In displacements as large as classical thermal motion's, the cubic forces are 35% of the harmonic ones. The strongest bonds set that figure, which says little of a loosely held atom. Over all the modes, most of which carry little heat, the phonons' widths are on average 10.3% of their frequencies, and would be 6.1% without four-phonon scattering. Four-phonon collisions make 44% of the scattering of those that carry the heat.", "Half of the heat is carried by phonons below 97 cm⁻¹, and nine tenths below 185, in a spectrum that reaches 381 and whose widest gap runs from 284 to 304. Half is carried by free paths of over 3.7 nm, in modes that hold 4.0% of the heat capacity. Half is carried by phonons that are faster than 2.6 km/s, and half by those that live longer than 1.2 ps. These medians follow whichever modes still carry the heat, so more scattering can raise them. Those figures are of the mean over directions. In the worst one, half of the heat is carried by modes that hold 0.19% of the heat capacity, and the carriers' velocities have a median component that way of 1.5 km/s, and their lifetimes a median of 5.6 ps. In the best, those are 2.0%, 2.5 km/s and 1.1 ps.", "By frequency, in steps of 50 cm⁻¹ from zero, the shares of the heat are 35, 21, 28, 7, 2, 2 and 4%, with 1% above 350. By branch, counted from the lowest at each wavevector, the first 6 carry 9, 14, 14, 29, 24 and 2%, and the other 6 together 8%.", "These are the 8 modes with the largest shares of the heat on this mesh of 3,757 wavevectors, each with its number of equivalent wavevectors, its frequency, speed and lifetime, and their joint share: branch 3 at q = (1/17, 0, 0), ×4, 19 cm⁻¹, 3.5 km/s, 20 ps, 2.3%; branch 3 at q = (0, 0, 1/13), ×2, 17 cm⁻¹, 3.6 km/s, 36 ps, 2.1%; branch 1 at q = (1/17, 0, 1/13), ×8, 10 cm⁻¹, 1.6 km/s, 49 ps, 2.0%; branch 3 at q = (1/17, 0, 1/13), ×8, 27 cm⁻¹, 3.5 km/s, 8.5 ps, 1.6%; branch 2 at q = (1/17, 0, 0), ×4, 12 cm⁻¹, 2.4 km/s, 24 ps, 1.3%; branch 1 at q = (1/17, 0, 0), ×4, 6 cm⁻¹, 1.3 km/s, 77 ps, 1.3%; branch 3 at q = (1/17, 1/17, 1/13), ×8, 29 cm⁻¹, 2.9 km/s, 7.5 ps, 0.9%; branch 2 at q = (1/17, 0, 1/13), ×8, 11 cm⁻¹, 1.6 km/s, 22 ps, 0.8%. The modes nearest Γ also stand for the longer waves that the mesh misses, so their shares, and those of the lowest frequencies, depend on the mesh. The four-phonon rates are sampled at random, so the lifetime and share of a mode that is scattered mostly that way can be far off.", "It would be 85% higher without four-phonon scattering, 1% higher with one isotope of each element, and 1% lower by relaxation times, which treat every collision as resisting the flow. Tunnelling between modes gives 16% of it, or 0.18 W/(m K), which is left out of the shares of the heat above. Our own correction for the longest sound waves, which phono3py's mesh samples poorly, gives 5% of the conductivity. In grains of 100 nm, whose walls scatter every phonon, it is 1.00 W/(m K), or 92% as much. That includes 0.18 W/(m K) of tunnelling, which was calculated again with the walls' scattering added to the modes' widths. Of the heat in those grains, tunnelling aside, half is carried below 99 cm⁻¹ and nine tenths below 196, and the lowest three branches carry 32%. With tunnelling, the conductivity within such a grain is 1.25 W/(m K) along a, 1.25 along b and 0.49 along c. Tunnelling isn't calculated again for the mean values without four-phonon scattering and with one isotope of each element, but is held at 0.18 W/(m K).", "By the fitted force constants, the lowest optical mode at Γ is 53 cm⁻¹, moving the atoms mostly perpendicular to c, with 42% of its kinetic energy on S, 33% on Mg and 25% on Hg; and the lowest mode of the waves that double the cell, at M, is 21 cm⁻¹, moving the atoms mostly along c, with 94% of its kinetic energy on Hg. Under 40 cm⁻¹ the fit can be off by tens of cm⁻¹, and can hide a weak instability. A mode can be low because its atoms are heavy, so these shares needn't show which atom is held most loosely.", "At 600 K its phonons are strongly damped. Heat then also shifts their frequencies, which is left out, and can change the value by a third or more.", "A separate calculation of its harmonic spectrum, by frozen waves, found no imaginary mode at its own wavevectors."]}, "run_times": {"this_property": ["Drawing of randomly displaced supercells: 1 s on 4 vCPUs (AMD EPYC).", "r²SCAN single point, 118 runs: from 5 s (16 atoms, 2×2×2 k-mesh) to 61 s (32 atoms, 2×2×2 k-mesh) on 4 vCPUs, summing to 30 min.", "r²SCAN single point, 14 runs: from 8 s (32 atoms, 12 k-points) to 22 s (32 atoms, 3×3×3 k-mesh) on 16 vCPUs (AMD EPYC), summing to 2.8 min.", "r²SCAN DFPT permittivity and Born charges with their ground state (4 atoms, 150 k-points, 700-point k-mesh for the density and further k-points of its own for the field's response): 56 s on 4 vCPUs (Intel Xeon Platinum 8488C).", "phono3py and FourPhonon, phonon Boltzmann transport with three-phonon scattering and randomly sampled four-phonon processes, after a fit of force constants to given forces (4 atoms, 3,757 three-phonon q-points): 2.5 min on 16 vCPUs (Intel Xeon).", "Together these used 3.5 vCPU-hours."]}}